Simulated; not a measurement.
{"formula": "Ag2HgCl6", "space_group": "P2_1/c", "property": "altermagnetism and spin splitting", "method": {"name": "r²SCAN+rVV10", "program": "dft", "known_error": "Its classing of a given order agreed with a second analysis for all 137 antiferromagnets in our tests, so it is as sure as the calculated order and structure."}, "notes": ["These values belong to the calculated collinear order, which may well not be the real one, and another order would have others.", "The values leave out spin–orbit coupling.", "The remaining notes are on the crystal's structure and ground state.", "r²SCAN+rVV10 can choose the wrong magnetic order, or give one to a crystal that really has none."], "caution": "The crystal's structure or ground state is in some doubt; see the notes after the results.", "structure": {"cell": {"a": 6.49, "b": 5.874, "c": 12.686, "beta": 114.82}, "sites": [["Ag", "4e", 0.3314, -0.008, 0.8271], ["Hg", "2a", 0, 0, 0], ["Cl", "4e", 0.04, 0.2449, 0.8392], ["Cl", "4e", 0.315, 0.7449, 0.4845], ["Cl", "4e", 0.3762, 0.2612, 0.1821]], "relaxed_in": "r²SCAN+rVV10", "starting_structure": "a calculated one from the Alexandria database"}, "values": {"is_altermagnet": false, "largest_spin_moment_within_a_sphere_μB": 0.2}, "ground_state": {"method": "r²SCAN+rVV10", "program": "dft", "energy_above_hull_meV_per_atom": 25, "magnetic_order": "antiferromagnetic"}, "notes_on_the_results": {"notes": ["In the calculated order, spins are parallel out to 4.00 Å, and opposed in all of the Ag–Ag pairs at 4.57 Å and in none at 4.89 Å. The real crystal's pattern can be another.", "It isn't an altermagnet, since a translation takes one spin's atoms to the other's, which makes the two spins' bands the same at every k-point. None of the orders that were searched is one.", "The remaining notes are on the crystal's structure and ground state.", "The crystal's strongest bonds, judged by their lengths, formed layers before its relaxation, and now form a three-dimensional network.", "The ground state's band edges weren't searched for again with spin–orbit coupling, so its gap with that may be too wide.", "In r²SCAN+rVV10, a gap as narrow as this crystal's is often half the real one, or less."]}}